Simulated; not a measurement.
{"title": "CHF₃ breaking its C–F bond, on bare Ge(100), with buckled dimers (p(2×2))", "sort": "an etchant's dissociation", "process": "chemical etching, by neutral molecules or atoms in a vacuum, with no ions, light or solvent", "equation": "the surface + CHF₃(g) → CHF₂ (on 1 Ge) + F (on 1 Ge)", "notation": "A star marks an atom that is bound to the rest of the solid, a dot a dangling bond, and (g) one molecule or atom in the gas.", "surface": "bare Ge(100), with buckled dimers (p(2×2)).", "molecules": ["CHF₃, trifluoromethane"], "series": [{"series": "A molecule breaks one of its bonds on a bare surface (the surface: bare Ge(100), with buckled dimers (p(2×2)))", "what_changes": "the etchant", "here": "CHF₃"}, {"series": "A molecule breaks one of its bonds on a bare surface (the etchant: CHF₃)", "what_changes": "the surface and its site", "here": "bare Ge(100), with buckled dimers (p(2×2))"}], "method": {"slab": "The slab was cut from the bulk crystal, with 7 atomic layers and an H-capped back. The lowest 2 layers and their H are held. For this record DFT relaxed all but the 32 held atoms of the slab's 72 (Ge₅₆H₁₆), in a periodic cell of 11.31 by 11.31 Å at 90° (1.28 nm²) that is 25 Å high.", "dft": "Plane-wave PAW DFT, with a cutoff of 570 eV (around which the plane waves fade out), a 2×2 mesh of k-points shifted from Γ by 0.5 and 0.5 of a step, Gaussian smearing of 0.01 eV and a dipole correction. Each gas is one molecule in a box, at the same cutoff. Structures were converged on r²SCAN+rVV10's own forces, to 0.03 eV/Å unless a doubt says otherwise, by our optimiser, in which a learned potential only chooses the next point. Each energy is then a single point with a search for lower electronic states, magnetic ones included. The values in HSE06-D3(BJ), rev-vdW-DF2 and RPBE are such single points on r²SCAN+rVV10's structures, and not those methods' own minima or saddles. RPBE has no dispersion term, so can put a state that dispersion binds, as it does a large adsorbed molecule, far too high.", "search": "Paths were searched with the potential PET-MAD (PET-MAD-S 1.6, learned from r²SCAN without spin), with D3(BJ) added. From 8 choices of reacting atoms it relaxed 143 poses with the bonds half made, tried to climb from 19 of them to saddles, and drove the bonds from 10 other starts, and found 25 paths, repeats included. The choices were of these sorts: with only F drawn to Ge; with F drawn to Ge and C to Ge. 5 of the lowest paths were then tried in DFT. The record gives one that runs downhill from the gas if there is one, and otherwise the lowest, preferring those without side reactions. Each saddle has a negative curvature in DFT, and was followed down on both sides. A lower path, or another reaction altogether, may exist. Any barrier between the gas and the path's start wasn't searched for in DFT. Beside those counts, a second search from 40 new starts, with another learned potential, offered DFT two further paths. The lowest product was sought from poses of the whole gas, and then by 428 relaxations in another learned potential, with the fragments set down at random sites or as in like cases' products. DFT relaxed 4 of the forms that those searches gave. The times that are listed leave out those searches' runs on the potentials.", "zero_point_terms": "They are harmonic, from the vibrations of 10 atoms at and around the reacting bonds, with all the others held.", "warnings": "The optimiser's points go through the program's interface for dynamics, which can warn of a trajectory's energy whenever the search jumps to an unrelated structure. A real change of electronic state at a given structure shows against its single point, and is then listed as a doubt."}, "known_errors": ["This sort of step hasn't been checked against measurements. Where 17 saddles from the same search were set against experiments, mostly for small molecules on silicon and metals, r²SCAN+rVV10's energy from the gas was off by 0.38 eV on average (70% of their mean size), and too low in 16.", "In a random 44 steps with a whole barrier, a harder search from another seed moved that by a mean 0.04 eV (3%), and lowered no highest saddle by over 0.05 eV, but in two it found only a barrier 0.3 or 0.5 eV (5 or 48%) higher. Of eight with a partial or stray path, it lowered one by 1.05 eV (75% of those barriers' mean). Of 11 with no barrier, it gave a saddle in one. ", "Energies are electronic ones, extrapolated to no smearing, with no zero-point, thermal or entropy terms and no spin–orbit coupling. They hold for this slab and coverage, and the slab's size wasn't varied for this case.", "The usual search tries only some starts, at nearby pairs of sites, so for a dissociation it can miss a much easier route, such as an attack from another side or by a farther atom."], "doubts": ["The p(2×2) buckling stands in for the real face's closely related c(4×2)."], "reacting_bonds": {"mechanism_searched": "One C–F bond parts. The halves were drawn towards open atoms of the surface, but are free to end anywhere, or to part further.", "site_and_mechanism": "with only F drawn to Ge", "bonds_to_break": ["F75–C73"], "pairs_that_the_search_drew_together": ["Ge49–F75"]}, "outcome": "One saddle was found on the path. The lowest product found with no other bond of the gas parted is another form of CHF₂ (on 1 Ge) + F (on 1 Ge).", "values": [{"quantity": "barrier", "definition": "The energy of the saddle less that of the path's start.", "eV": {"r²SCAN+rVV10": 0.98, "HSE06-D3(BJ)": 1.27, "rev-vdW-DF2": 1.03, "RPBE": 1.21}, "agreement": "The slab's 3 methods with dispersion span 0.29 eV, or 30% of r²SCAN+rVV10's value.", "zero_point_term_to_add_eV": {"r²SCAN+rVV10": -0.06}}, {"quantity": "saddle's energy from the gas", "definition": "The energy of the saddle less that of the reactants apart. It's negative where the saddle lies below the gas's level.", "eV": {"r²SCAN+rVV10": 0.72, "HSE06-D3(BJ)": 1.05, "rev-vdW-DF2": 0.84, "RPBE": 1.39}, "agreement": "The slab's 3 methods with dispersion agree on the sign, and span 0.33 eV, or 46% of r²SCAN+rVV10's value. RPBE, without dispersion, has the same sign as r²SCAN+rVV10.", "zero_point_term_to_add_eV": {"r²SCAN+rVV10": -0.04}}, {"quantity": "reverse barrier", "definition": "The energy of the saddle less that of the path's end.", "eV": {"r²SCAN+rVV10": 2.04, "HSE06-D3(BJ)": 2.18, "rev-vdW-DF2": 1.92, "RPBE": 2.13}, "agreement": "The slab's 3 methods with dispersion span 0.26 eV, or 13% of r²SCAN+rVV10's value.", "zero_point_term_to_add_eV": {"r²SCAN+rVV10": -0.02}}, {"quantity": "largest rise", "definition": "Each method's own largest rise from one state to a later one, between the reactants and the products, among the states that it calculated. In r²SCAN+rVV10 it's from the path's start to the saddle.", "eV": {"r²SCAN+rVV10": 0.98, "HSE06-D3(BJ)": 1.27, "rev-vdW-DF2": 1.03, "RPBE": 1.39}, "agreement": "The slab's 3 methods with dispersion span 0.29 eV, or 30% of r²SCAN+rVV10's value.", "zero_point_term_to_add_eV": {"r²SCAN+rVV10": -0.06}}, {"quantity": "adsorption energy", "definition": "The energy of the path's start less that of the reactants apart. It's negative where the gas binds, before it reacts. Only places near the reacting sites were searched.", "eV": {"r²SCAN+rVV10": -0.26, "HSE06-D3(BJ)": -0.22, "rev-vdW-DF2": -0.18, "RPBE": 0.18}, "agreement": "The slab's 3 methods with dispersion agree on the sign, and span 0.08 eV, or 31% of r²SCAN+rVV10's value. RPBE, without dispersion, has the opposite sign to r²SCAN+rVV10.", "zero_point_term_to_add_eV": {"r²SCAN+rVV10": 0.01}}, {"quantity": "reaction energy", "definition": "The energy of the path's end less that of the reactants apart. It's negative where the step releases energy. The product is the minimum in which this path ends, and may not be the lowest.", "eV": {"r²SCAN+rVV10": -1.32, "HSE06-D3(BJ)": -1.13, "rev-vdW-DF2": -1.07, "RPBE": -0.74}, "agreement": "The slab's 3 methods with dispersion agree on the sign, and span 0.25 eV, or 19% of r²SCAN+rVV10's value. RPBE, without dispersion, has the same sign as r²SCAN+rVV10.", "zero_point_term_to_add_eV": {"r²SCAN+rVV10": -0.03}}, {"quantity": "reaction energy to the lowest product found", "definition": "The energy of the same bond's splitting, to the lowest product of a separate search over sites and conformers, which a learned potential proposed and DFT relaxed. No path to that product was calculated. This case's series take this value. In it C73 is bonded to H74, F77, F76 and Ge52; F75 is bonded to Ge49.", "eV": {"r²SCAN+rVV10": -1.56, "HSE06-D3(BJ)": -1.41, "rev-vdW-DF2": -1.27, "RPBE": -0.94}, "agreement": "The slab's 3 methods with dispersion agree on the sign, and span 0.29 eV, or 19% of r²SCAN+rVV10's value. RPBE, without dispersion, has the same sign as r²SCAN+rVV10."}], "rate_constants": {"about": "log₁₀ of rates in s⁻¹ over one saddle at one site, by harmonic transition-state theory. Each takes its method's energies, and r²SCAN+rVV10's quantum vibrations of the atoms that the zero-point terms cover, with those under 50 cm⁻¹ raised to that. The spread is that of the methods with dispersion. It isn't the whole error, since tunnelling, other paths, anharmonic motion and the other atoms' entropy are left out. None is given where a barrier is too low for the theory, or from a molecule that the method binds by under 3kT. They haven't been checked against measurements, and aren't rates of growth or etching.", "tables": [{"of": "From the gas over the saddle. It's for a free site and an ideal gas at 1 Torr, and holds while adsorbed molecules mostly desorb again. None is given where they would mostly fill the site.", "rates": [{"celsius": 25, "log10_per_second": {"r²SCAN+rVV10": -10.6, "HSE06-D3(BJ)": -16.3, "rev-vdW-DF2": -12.8, "RPBE": -22.0}, "spread_in_decades": 5.7}, {"celsius": 250, "log10_per_second": {"r²SCAN+rVV10": -5.3, "HSE06-D3(BJ)": -8.5, "rev-vdW-DF2": -6.5, "RPBE": -11.7}, "spread_in_decades": 3.2}, {"celsius": 600, "log10_per_second": {"r²SCAN+rVV10": -2.2, "HSE06-D3(BJ)": -4.1, "rev-vdW-DF2": -2.9, "RPBE": -6.1}, "spread_in_decades": 1.9}]}, {"of": "From the path's start over the saddle. The molecule can desorb instead, so this doesn't rank gases by how readily they react.", "rates": [{"celsius": 25, "log10_per_second": {"r²SCAN+rVV10": -4.1, "HSE06-D3(BJ)": -9.1, "rev-vdW-DF2": -4.9, "RPBE": null}, "spread_in_decades": 5.0}, {"celsius": 250, "log10_per_second": {"r²SCAN+rVV10": 2.7, "HSE06-D3(BJ)": -0.2, "rev-vdW-DF2": 2.2, "RPBE": null}, "spread_in_decades": 2.9}, {"celsius": 600, "log10_per_second": {"r²SCAN+rVV10": 6.3, "HSE06-D3(BJ)": null, "rev-vdW-DF2": null, "RPBE": null}}]}, {"of": "Backwards from the path's end over the saddle.", "rates": [{"celsius": 25, "log10_per_second": {"r²SCAN+rVV10": -21.9, "HSE06-D3(BJ)": -24.3, "rev-vdW-DF2": -19.9, "RPBE": -23.4}, "spread_in_decades": 4.4}, {"celsius": 250, "log10_per_second": {"r²SCAN+rVV10": -7.0, "HSE06-D3(BJ)": -8.5, "rev-vdW-DF2": -5.9, "RPBE": -7.9}, "spread_in_decades": 2.6}, {"celsius": 600, "log10_per_second": {"r²SCAN+rVV10": 0.8, "HSE06-D3(BJ)": 0.0, "rev-vdW-DF2": 1.5, "RPBE": 0.3}, "spread_in_decades": 1.5}]}]}, "states": {"about": "All of these are r²SCAN+rVV10's, unless a key names another method. An atom's number is its place in the cell, and a bonded neighbour is any atom within about 1.3 times the sum of the covalent radii, which at a saddle can be a mere contact. Energies count from the surface before the step, with any arriving gas far away. An imaginary wavenumber is from DFT's curvature along a direction that the optimiser's model gave, so its size is a lower limit. Stiff vibrations are the harmonic ones above 1300 cm⁻¹, of the atoms around the reacting bonds alone. Bader's charges are left out where their basins were doubtful, and on a slab with covalent bonds between like atoms, where their signs can mislead. Löwdin's are on another scale, and are too positive by the electrons that their orbitals miss, as their mean shows. A slab's gap and edges are those of the whole thin slab at its k-points, surface states and underside included, so they aren't the material's own. Those points omit Γ, so they can overstate even the slab's gap, and serve only to compare states. Where a molecule has no bound empty level, its LUMO is a state of its box. The dipole is the whole cell's, and is positive where its positive end is on top.", "in_order": [{"state": "the surface before the step", "is": "a minimum", "bonded_neighbours_Å": {"Ge49": "Ge42 2.44, Ge41 2.44, Ge52 2.53"}, "loewdin_charges_e": {"Ge49": 0.2, "mean of all atoms": 0.03}, "gap_eV": {"r²SCAN+rVV10": 0.42, "HSE06-D3(BJ)": 0.76}, "band_edges_from_the_vacuum_eV": {"r²SCAN+rVV10": {"highest_filled": -5.0, "lowest_empty": -4.58}, "HSE06-D3(BJ)": {"highest_filled": -5.1, "lowest_empty": -4.34}}, "dipole_e_Å": -0.15}, {"state": "the arriving gas", "is": "a molecule of CHF₃", "lengths_Å": {"F75–C73": 1.34}, "stiff_vibrations_per_cm": [1378, 1383, 3103], "bonded_neighbours_Å": {"C73": "H74 1.09, F76 1.34, F75 1.34, F77 1.34", "F75": "C73 1.34"}, "loewdin_charges_e": {"C73": 0.82, "F75": -0.25, "mean of all atoms": 0.06}, "homo_lumo_gap_eV": {"r²SCAN+rVV10": 9.86, "HSE06-D3(BJ)": 10.66}}, {"state": "the path's start", "is": "a minimum", "energy_eV": -0.26, "lengths_Å": {"F75–C73": 1.36, "Ge49–F75": 2.79}, "stiff_vibrations_per_cm": [1355, 1385, 3090], "bonded_neighbours_Å": {"Ge49": "Ge41 2.44, Ge42 2.45, Ge52 2.53", "C73": "H74 1.09, F77 1.33, F76 1.34, F75 1.36", "F75": "C73 1.36"}, "loewdin_charges_e": {"Ge49": 0.22, "C73": 0.81, "F75": -0.24, "mean of all atoms": 0.03}, "gap_eV": {"r²SCAN+rVV10": 0.45, "HSE06-D3(BJ)": 0.79}, "dipole_e_Å": -0.22}, {"state": "the saddle", "is": "a saddle", "energy_eV": 0.72, "lengths_Å": {"F75–C73": 1.94, "Ge49–F75": 1.92}, "imaginary_wavenumber_per_cm": 516, "stiff_vibrations_per_cm": [1446, 3202], "bonded_neighbours_Å": {"Ge49": "F75 1.92, Ge41 2.47, Ge42 2.47, Ge52 2.59", "C73": "H74 1.08, F77 1.28, F76 1.28", "F75": "Ge49 1.92"}, "loewdin_charges_e": {"Ge49": 0.4, "C73": 0.7, "F75": -0.44, "mean of all atoms": 0.03}, "gap_eV": {"r²SCAN+rVV10": 0.49, "HSE06-D3(BJ)": 0.84}, "dipole_e_Å": -0.03}, {"state": "the path's end", "is": "a minimum", "energy_eV": -1.32, "lengths_Å": {"F75–C73": 4.24, "Ge49–F75": 1.78}, "stiff_vibrations_per_cm": [1351, 3031], "bonded_neighbours_Å": {"Ge49": "F75 1.78, Ge42 2.47, Ge41 2.47, Ge52 2.60", "C73": "H74 1.10, F77 1.37, F76 1.37, Ge54 2.01", "F75": "Ge49 1.78"}, "loewdin_charges_e": {"Ge49": 0.54, "C73": 0.33, "F75": -0.5, "mean of all atoms": 0.03}, "gap_eV": {"r²SCAN+rVV10": 0.44, "HSE06-D3(BJ)": 0.8}, "dipole_e_Å": -0.49, "other_bonds_since_the_reactants": "Ge54–C73 formed"}]}, "structures": {"about": "Positions in Å of the reacting groups and the atoms that hold them, with the vacuum along +z. The minima and saddles are r²SCAN+rVV10's. The slab is periodic in its plane, so two bonded atoms may be printed a cell apart.", "the path's start": "Ge41 4.22 4.09 14.05; Ge42 7.23 7.10 14.05; Ge49 6.36 4.95 14.85; Ge52 8.06 3.26 15.67; Ge54 2.36 8.96 15.65; C73 4.50 6.56 17.42; H74 4.70 7.38 16.72; F75 5.52 5.68 17.41; F76 3.39 5.90 17.06; F77 4.35 7.01 18.66", "the saddle": "Ge41 4.24 4.09 14.04; Ge42 7.22 7.07 14.04; Ge49 6.26 5.05 15.09; Ge52 8.03 3.28 15.74; Ge54 2.37 8.94 15.53; C73 4.20 7.06 16.77; H74 4.29 7.14 15.70; F75 5.59 5.72 16.76; F76 3.33 6.31 17.32; F77 4.81 7.86 17.56", "the path's end": "Ge41 4.27 4.11 14.08; Ge42 7.20 7.04 14.08; Ge49 6.24 5.08 15.22; Ge52 8.04 3.28 15.75; Ge54 2.30 9.02 15.16; C73 2.65 8.66 17.12; H74 3.42 7.90 17.30; F75 5.64 5.67 16.78; F76 1.49 8.26 17.71; F77 3.03 9.82 17.72"}, "run_times": ["search for the step's paths with the learned potential PET-MAD and D3(BJ) (77 atoms): 2,293 s on 16 vCPUs (AMD EPYC).", "starts for a second search with the learned potential PET-MAD and D3(BJ) (77 atoms): 146 s on 8 vCPUs (AMD EPYC).", "searches for saddles and their ends with a learned potential, and not DFT (77 atoms): 139 s on one shared H100.", "single points on a second search's paths with the learned potential PET-MAD and D3(BJ) (77 atoms): 36 s on 4 vCPUs (AMD EPYC).", "r²SCAN+rVV10 relaxation, with the learned potential PET-MAD choosing the steps, 9 runs (72 to 77 atoms): 51 to 1,240 s each on 16 vCPUs (AMD EPYC, AMD EPYC 9755, Intel Xeon 6975P-C, Intel Xeon Platinum 8375C).", "r²SCAN+rVV10 single point, with a search for lower electronic states, 12 runs (72 to 77 atoms): 164 to 576 s each on 16 vCPUs (AMD EPYC, AMD EPYC 9755, Intel Xeon, Intel Xeon 6975P-C).", "r²SCAN+rVV10 relaxation of a molecule in the DFT code, with the learned potential PET-MAD choosing the steps (5 atoms): 20 s on 8 vCPUs (AMD EPYC).", "r²SCAN+rVV10 single point of a molecule in the DFT code, with a search for lower electronic states (5 atoms): 22 s on 8 vCPUs (AMD EPYC).", "r²SCAN+rVV10 search for saddles and their ends in the DFT code, with the learned potential PET-MAD choosing the steps (77 atoms): 1,241 s on 16 vCPUs (AMD EPYC).", "rev-vdW-DF2 single point, with a search for lower electronic states, 2 runs (72 to 77 atoms): 213 to 324 s each on 16 vCPUs (AMD EPYC 9755, Intel Xeon).", "RPBE single point, with a search for lower electronic states, 2 runs (72 to 77 atoms): 93 to 232 s each on 16 vCPUs (AMD EPYC, AMD EPYC 9755).", "HSE06-D3(BJ) single point, with a search for lower electronic states (77 atoms): 26 s on one H100.", "rev-vdW-DF2 single point of a molecule in the DFT code, with a search for lower electronic states (5 atoms): 11 s on 8 vCPUs (AMD EPYC).", "RPBE single point of a molecule in the DFT code, with a search for lower electronic states (5 atoms): 7 s on 8 vCPUs (AMD EPYC).", "HSE06-D3(BJ) single point of a molecule in the DFT code, with a search for lower electronic states (5 atoms): 18 s on 8 vCPUs (AMD EPYC).", "HSE06-D3(BJ) single point, with a search for lower electronic states (72 atoms): 21 s on one H200.", "rev-vdW-DF2 single points on 3 structures in the DFT code, with a search for lower electronic states (77 atoms): 372 s on 16 vCPUs (AMD EPYC).", "RPBE single points on 3 structures in the DFT code, with a search for lower electronic states (77 atoms): 365 s on 16 vCPUs (AMD EPYC).", "HSE06-D3(BJ) single points on 3 structures in the DFT code, with a search for lower electronic states (77 atoms): 66 s on one H200.", "r²SCAN+rVV10 force constants by finite differences in the DFT code, 4 runs (72 to 77 atoms): 755 to 1,867 s each on 16 vCPUs (AMD EPYC 9755, Intel Xeon 6975P-C).", "r²SCAN+rVV10 force constants by finite differences in the DFT code (5 atoms): 59 s on 8 vCPUs (AMD EPYC)."]}